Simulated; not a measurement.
{"formula": "C8H10CdClN5O2S2", "space_group": "P2_1", "property": "refractive index and optical absorption", "method": {"name": "r²SCAN+rVV10 by independent particles, moved to HSE06's gap, without excitons, local fields, phonons or spin–orbit coupling", "program": "dft", "known_error": "In our tests on 54 crystals with direct gaps over 1.2 eV, it missed the refractive index measured below the gap by 3% on average, while Abbe numbers were about a quarter too high, and absorption near the edge was often only half the measured."}, "notes": ["Local fields would lower the index and the absorption most for light polarised perpendicular to its chains.", "The onsets share the error of HSE06's gap. In our tests on 150 semiconductors to which it gave 1 to 4 eV, HSE06 missed the measured gap by 0.3 eV on average, and was up to about 1 eV too narrow in ionic ones.", "The remaining notes are on the crystal's structure and ground state.", "The gap in r²SCAN+rVV10 is typically 20 to 30% too narrow, by our tests."], "structure": {"cell": {"a": 6.927, "b": 10.2, "c": 9.261, "beta": 106.72}, "sites": [["Cd", "2a", 0.0765, -0.0009, 0.436], ["C", "2a", 0.0117, 0.7584, 0.9627], ["C", "2a", 0.0399, 0.6641, 0.8663], ["C", "2a", 0.0718, 0.5864, 0.2824], ["C", "2a", 0.084, 0.715, 0.3683], ["C", "2a", 0.2231, 0.5901, 0.8772], ["C", "2a", 0.2819, 0.213, 0.2516], ["C", "2a", 0.3908, 0.4351, 0.7922], ["C", "2a", 0.4059, 0.6051, 0.9817], ["O", "2a", -0.0014, 0.723, 0.4706], ["O", "2a", 0.173, 0.8103, 0.3268], ["N", "2a", 0.0864, 0.4724, 0.3814], ["N", "2a", 0.1271, 0.1392, 0.2545], ["N", "2a", 0.2158, 0.494, 0.7705], ["N", "2a", 0.425, 0.3355, 0.7081], ["N", "2a", 0.4648, 0.2059, 0.3532], ["H", "2a", 0.0209, 0.3924, 0.3218], ["H", "2a", 0.0769, 0.0858, 0.8008], ["H", "2a", 0.1133, 0.793, 0.0671], ["H", "2a", 0.1857, 0.5843, 0.222], ["H", "2a", 0.2349, 0.4499, 0.4271], ["H", "2a", 0.3055, 0.2907, 0.6354], ["H", "2a", 0.4514, 0.6725, 0.0752], ["H", "2a", 0.4727, 0.1508, 0.4466], ["H", "2a", 0.4334, 0.8136, 0.2963], ["H", "2a", 0.4475, 0.7874, 0.6325], ["S", "2a", 0.2307, 0.3181, 0.0969], ["S", "2a", 0.4253, 0.9928, 0.0493], ["Cl", "2a", 0.4243, 0.0138, 0.6303]], "relaxed_in": "r²SCAN+rVV10", "starting_structure": "a measured one from the Crystallography Open Database"}, "values": {"refractive_index_at_long_wavelengths": 1.85, "electronic_permittivity": 3.44, "refractive_index_at_589_nm": 1.91, "refractive_index_at_589_nm_by_polarisation": {"at 8° from c": 1.84, "along b": 1.87, "nearly perpendicular to the bc plane": 2.03}, "birefringence_at_long_wavelengths": 0.157, "birefringence_at_589_nm": 0.191, "abbe_number": 18, "onset_of_direct_absorption_at_1_per_μm_eV": 3.31, "onset_above_band_gap_eV": 0.04, "onset_of_direct_absorption_at_10_per_μm_eV": 3.51, "direct_absorption_at_589_nm_per_μm": 0, "efficiency_of_an_ideal_solar_cell_0.5_μm_thick_by_direct_absorption_percent": 2.2}, "ground_state": {"method": "r²SCAN+rVV10", "program": "dft", "energy_above_hull_meV_per_atom": 170, "magnetic_order": "none"}, "notes_on_the_results": {"notes": ["Every transition is moved up by 0.72 eV, which makes the least direct gap 3.27 eV, as in HSE06. That is also its band gap.", "The transition across r²SCAN+rVV10's least direct gap, at Γ, is weak: its Kane energy 2|p|²/m is 0.17 eV, as a mean over polarisations. The first transition at that point whose mean Kane energy is 1 eV or more lies 1.49 eV higher.", "Some polarisation reaches 1 per μm at 3.27 eV, and at 3.54 eV all of them do, a spread of 0.27 eV. The first polarisation lies along b and the last at 7° from c, 90° apart.", "Up to 10 eV, the mean ε₂, smoothed by 0.1 eV, has peaks of 1.1 at 3.6 eV, 4.1 at 4.8 eV, 2.2 at 5.9 eV and 2.9 at 7.6 eV."]}, "run_times": {"this_property": ["HSE06 single point with band energies (58 atoms, 20 k-points, bands at 6 k-points): 50 s on 32 vCPUs (AMD EPYC).", "r²SCAN+rVV10 single point with independent-particle optics (58 atoms, 36 k-points, 265 bands, k·p interpolation between the k-points): 76 s on 16 vCPUs (AMD EPYC).", "r²SCAN+rVV10 single point with independent-particle optics (58 atoms, 36 k-points, 1 k-point for the optics, 83 empty bands): 44 s on 16 vCPUs (AMD EPYC).", "Together these used 59 vCPU-minutes."]}}